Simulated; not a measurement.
{"formula": "Li5La5Si4N12", "space_group": "P-4b2", "property": "point defect", "of": {"defect": "Mg on La's site", "site": ["La", "2d", 0, 0.5, 0.5]}, "method": {"name": "r²SCAN supercell at one k-point, searched from several starting structures in PBEsol, corrected for its size, and set against HSE06's band edges", "program": "VASP 6.6.1, with our DFT code for the band edges and the permittivity, and pydefect 0.10.1 for the correction", "known_error": "Twenty-four acceptors' levels were 0.26 eV from measured ones on average, and mostly too deep; formation energies were 0.5 eV off for Schottky and Frenkel pairs, nearly all in halides, and a like calculation of neutral oxygen vacancies was 0.8 eV off."}, "notes": ["The remaining notes are on the crystal's structure and ground state.", "The gap in r²SCAN is typically 20 to 30% too narrow, by our tests."], "caution": "Some of these results are doubtful; see the notes after them.", "values": {"host_band_gap_eV": 3.54, "stable_charges": [0, -1], "further_charges_may_be_stable": true, "transition_levels": [{"charges": "0/-1", "above_valence_band_eV": 0.89, "below_conduction_band_eV": 2.65}], "formation_energy_with_fermi_level_at_valence_band_top_eV": {"0": 2.64, "-1": 3.52}, "formation_energy_with_fermi_level_in_mid_gap_eV": 1.76, "growth_for_these_energies": {"favours_the_defect": "most", "chemical_potentials_from_elements_at_0_K_eV": {"Mg": -0.85, "La": -2.23}, "in_equilibrium_with": ["N₂ gas at 1000 K and 1 bar", "solid Mg₃N₂ from the Materials Project", "solid Li₅SiN₃ from our own calculations", "solid MgSiN₂ from the Materials Project"]}, "unpaired_electrons": {"0": 1, "-1": 0}}, "structure": {"cell": {"a": 11.043, "c": 5.586}, "sites": [["Li", "2c", 0, 0.5, 0], ["Li", "8i", 0.1153, 0.293, 0.1443], ["La", "2d", 0, 0.5, 0.5], ["La", "8i", 0.1178, 0.8773, 0.2672], ["Si", "8i", 0.1105, 0.7323, 0.7628], ["N", "4g", 0.2128, 0.7128, 0], ["N", "4h", 0.1722, 0.6722, 0.5], ["N", "8i", 0.0301, 0.3325, 0.8051], ["N", "8i", 0.1062, 0.8909, 0.734]], "relaxed_in": "r²SCAN", "starting_structure": "a calculated one from the Materials Project"}, "ground_state": {"method": "r²SCAN", "program": "our DFT code", "energy_above_hull_meV_per_atom": 0, "magnetic_order": "none"}, "notes_on_the_results": {"notes": ["Charges from +3 to −1 were calculated, in a supercell of 104 atoms whose images lie 11.2 Å apart. There, at one mean-value k-point, away from Γ, VASP relaxed 19 defect structures with PBEsol, and then, with r²SCAN, the best at each charge that the defect held. A relaxation stops, often at its first step in the second functional, once it is predicted to gain under 4 meV more in the first or 8 meV in the second, and that gain is counted. One that runs out of steps may have up to 50 meV left. The size correction (after Kumagai and Oba) uses a static permittivity of 17.3 to 18.5 by axis. Of two sites it is on the one that is lowest at a charge of −1, by 0.16 eV in PBEsol. Its other charges were started only there, and on another site its levels may differ.", "Aligned by the mean electrostatic potential, HSE06's valence-band top lies 0.54 eV below r²SCAN's, and its conduction-band bottom 0.11 eV above r²SCAN's, whose gap is 2.89 eV with the supercell's settings. Unless it is said below, a deep level stays put while those edges move, so its depth changes by that edge's shift.", "It isn't clear whether one of its orbitals shifts with a band edge from r²SCAN to HSE06, which leaves its level (+2/+1) unsettled.", "At a charge of −1, it has 4 N at 2.34 to 2.37 Å and 2 Li at 2.64 Å, where La had 6 N at 2.54 to 2.69 Å and 2 Li at 2.79 Å (of which 2 N are now 2.92 Å away). At a charge of 0, with one unpaired electron and 69% of the atoms' spin on three N, it has 5 N at 2.33 to 2.51 Å and 2 Li at 2.66 Å, where La had 6 N at 2.54 to 2.69 Å and 2 Li at 2.79 Å (of which 1 N is now 3.08 Å away). At a charge of +1, with two unpaired electrons and 69% of the atoms' spin on six N, it has 6 N at 2.31 to 2.80 Å and 2 Li at 2.64 Å, where La had 6 N at 2.54 to 2.69 Å and 2 Li at 2.79 Å. At a charge of +2, with one unpaired electron and 83% of the atoms' spin on two N, it has 5 N at 2.19 to 2.55 Å and 2 Li at 2.62 to 2.82 Å, where La had 6 N at 2.54 to 2.69 Å and 2 Li at 2.79 Å (of which 1 N is now 2.98 Å away), and lies 0.6 Å off the site, and one N atom has moved 1.4 Å towards the defect's site, and two N have formed a bond of 1.46 Å.", "The following capture's numbers are only for information, and aren't settled, since its level may in truth be shallow. At a charge of 0 the defect can capture an electron from the conduction-band bottom, which frees 2.65 eV. The atoms then move, by 2.0 amu^½ Å in mass-weighted distance, and give 0.52 eV to phonons, so the emission peaks at 2.13 eV. Of that relaxation, 0.20 eV is the correction for the cell's size, mostly for the ions' polarisation beyond it. The motion and its forces are only those within the cell. By the forces that set off that motion, the phonons' mean energy is 66 meV, and so the Huang–Rhys factor is 7.9. That makes the band 0.43 eV wide at half its height in the cold, and 0.47 eV at 300 K. The two states' parabolas cross 2.2 eV up, which is the classical barrier to capture without light. Any error in HSE06's gap passes into these energies.", "Much of the conduction-band bottom lies on La, whose 4f levels r²SCAN misplaces, so the defect's levels are less sure than usual.", "At a charge of +2 the last hole lies on the host, is repelled by the defect, and is bound by less than the valence-band top moves from r²SCAN to HSE06, so that charge isn't counted. At a charge of +1, but for the move of the valence-band top to HSE06's, holes are bound hardly more deeply than in the perfect crystal, if at all, and may lie on the host. So that charge isn't counted. Whether a charge more positive than 0 is stable isn't known, since that turns on an energy that this method can't give.", "These numbers aren't settled, and are only for information. With the Fermi level at the valence-band top, the formation energy came out at 1.61 eV at a charge of +3, 1.60 eV at +2 and 1.94 eV at +1. Counted from the valence-band top, the runs put the level (+2/+1) at 0.34 eV and the level (+1/0) at 0.69 eV.", "N₂ is taken as no richer than at 1000 K and 1 bar, and all else is at 0 K. With the Fermi level less than 0.01 eV below the conduction-band bottom its energy is below zero, so it would form until it had pushed the Fermi level back.", "The depth of the level (0/−1) is nearly all the valence-band top's move to HSE06's and the size correction, so it may in truth be shallow. Each charge's spin was chosen at a k-point that splits degenerate levels, and in PBEsol unless another came close there, so a higher one may be the true one. Only the nearest neighbours are listed, so longer bonds may be left out. HSE06 often makes so wide a gap too narrow, by a few tenths of an eV or, in the widest, by over 2 eV, so levels may lie further from one edge or both than is given, and one just inside the true gap may be missed. The edges' error also passes into the formation energies of charged states, and of those with a shallow or localised carrier."]}, "run_times": {"this_property": ["Our DFT code, r²SCAN single point (52 atoms, 12 k-points): 20 s on 4 vCPUs (Intel Xeon).", "Our DFT code, HSE06 single point with band energies (52 atoms, 12 k-points, bands at 2 k-points): 3.7 min on 32 vCPUs (Intel Xeon).", "Our DFT code, r²SCAN single point with band energies (52 atoms, 32 k-points, bands at 4 k-points): 20 s on 16 vCPUs (Intel Xeon).", "Our DFT code, r²SCAN DFPT Γ-point phonons, permittivity and Born charges with their ground state (52 atoms, 24 k-points, further k-points of its own for the field's response): 1.8 min on 16 vCPUs (AMD EPYC).", "pydefect, finite-size charge corrections, 28 runs: 2 to 4 s each on 4 vCPUs, summing to 76 s.", "Its runs, timed or not, include those on the perfect crystal, and any on an element, but not those behind its hull of competing phases."]}}